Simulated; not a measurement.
{"series": "Films of N-terminated TiN(111) between two crystals of Cu(111)", "what_changes": "the film's thickness", "about": "These values are gathered from the members' own records, and the series may have further members that aren't given here. A pair of members is compared in the methods that have both. The methods disagree on it if two put it in opposite orders, each by more than any stated margin, and it's otherwise too close to tell if one is within that margin. Signs are counted likewise. A percentage is null where the mean size is within the margin. Agreement between methods doesn't show that they're right.", "quantities": [{"quantity": "the specific resistance at 300 K, in fΩ m²", "methods_and_checks": ["Landauer transmission at zero bias between perfect leads, by plane-wave DFT, with every method on one structure. The value is 1/G − (1/G₁ + 1/G₂)/2, where G₁ and G₂ are the ballistic conductances of the two leads alone. This method missed its lab check. On sharp joins of 27 pairs of elemental metals, the main method differed from the resistances measured in cold, mostly sputtered multilayers by a factor of 1.8 on average, with 16 too high, and several off by over threefold. A magnet counted by a quarter of the sum of its two spins' resistances. Without the 4 pairs that mix most in those samples the mean factor was 1.6. Where two pairs' measurements differ by over 75%, it ordered them rightly 83% of the time. Through a layer of h-BN it was many orders of magnitude under the one measurement, whose transferred sheet may not have been in clean contact. We found no usable measurement for a conducting liner, a residue or a compound's join."], "members": [{"member": "3 atomic planes of N-terminated TiN(111)", "note": "13:9:13 cells of Cu:TiN:Cu, with their closest rows of metal atoms 14° apart and strains of up to 1.0%. Other forms, in r²SCAN: 2.17 (0.02 J/m² higher).", "r²SCAN": 2.14, "PBEsol": 1.83, "LAK": 2.37}, {"member": "7 atomic planes of N-terminated TiN(111)", "note": "13:9:13 cells of Cu:TiN:Cu, with their closest rows of metal atoms 14° apart and strains of up to 1.0%. Other forms, in r²SCAN: 2.84 (0.04 J/m² higher).", "r²SCAN": 2.62, "PBEsol": 2.2, "LAK": 2.89}, {"member": "11 atomic planes of N-terminated TiN(111)", "note": "13:9:13 cells of Cu:TiN:Cu, with their closest rows of metal atoms 14° apart and strains of up to 1.0%. Other forms, in r²SCAN: 3.12 (0.03 J/m² higher).", "r²SCAN": 2.75, "PBEsol": 2.39, "LAK": 2.96}, {"member": "15 atomic planes of N-terminated TiN(111)", "note": "13:9:13 cells of Cu:TiN:Cu, with their closest rows of metal atoms 14° apart and strains of up to 1.0%. Other forms, in r²SCAN: 3.35 (0.03 J/m² higher).", "r²SCAN": 2.87, "PBEsol": 2.48, "LAK": 3.1}], "agreement": {"margin": 0.02, "all methods": {"on_each_member's_sign": {"agree": 4, "disagree": 0}, "on_each_pair's_order": {"agree": 6, "disagree": 0}}, "PBEsol against r²SCAN": {"on_each_member's_sign": {"agree": 4, "disagree": 0}, "on_each_pair's_order": {"agree": 6, "disagree": 0}, "mean_difference": -0.37, "mean_absolute_difference_as_percent_of_the_mean_size": 14.3, "mean_absolute_difference_in_changes_between_members_as_percent_of_their_mean_size": 15.5}, "LAK against r²SCAN": {"on_each_member's_sign": {"agree": 4, "disagree": 0}, "on_each_pair's_order": {"agree": 6, "disagree": 0}, "mean_difference": 0.235, "mean_absolute_difference_as_percent_of_the_mean_size": 9.1, "mean_absolute_difference_in_changes_between_members_as_percent_of_their_mean_size": 7.8}}}, {"quantity": "the work of adhesion (the least, where several interfaces were parted), in J/m²", "methods_and_checks": ["Plane-wave DFT, at 0 K, with the other methods as single points. Works of adhesion missed our lab check, on 12 similar pairs, nearly all with Cu. Clean cells at 0 K differed from the measurements, most of which were made hot, by 99% of their size on average (10 too high)."], "members": [{"member": "3 atomic planes of N-terminated TiN(111)", "note": "13:9:13 cells of Cu:TiN:Cu, with their closest rows of metal atoms 14° apart and strains of up to 1.0%.", "r²SCAN": 3.61, "PBEsol": 3.61, "RPBE": 2.35}, {"member": "7 atomic planes of N-terminated TiN(111)", "note": "13:9:13 cells of Cu:TiN:Cu, with their closest rows of metal atoms 14° apart and strains of up to 1.0%.", "r²SCAN": 1.85, "PBEsol": 2.19, "RPBE": 0.94}, {"member": "11 atomic planes of N-terminated TiN(111)", "note": "13:9:13 cells of Cu:TiN:Cu, with their closest rows of metal atoms 14° apart and strains of up to 1.0%.", "r²SCAN": 1.85, "PBEsol": 2.18, "RPBE": 0.94}, {"member": "15 atomic planes of N-terminated TiN(111)", "note": "13:9:13 cells of Cu:TiN:Cu, with their closest rows of metal atoms 14° apart and strains of up to 1.0%.", "r²SCAN": 1.85, "PBEsol": 2.17, "RPBE": 0.94}], "agreement": {"margin": 0.05, "all methods": {"on_each_member's_sign": {"agree": 4, "disagree": 0}, "on_each_pair's_order": {"agree": 3, "disagree": 0, "too_close_to_tell": 3}}, "PBEsol against r²SCAN": {"on_each_member's_sign": {"agree": 4, "disagree": 0}, "on_each_pair's_order": {"agree": 3, "disagree": 0, "too_close_to_tell": 3}, "mean_difference": 0.247, "mean_absolute_difference_as_percent_of_the_mean_size": 10.8, "mean_absolute_difference_in_changes_between_members_as_percent_of_their_mean_size": 19.5}, "RPBE against r²SCAN": {"on_each_member's_sign": {"agree": 4, "disagree": 0}, "on_each_pair's_order": {"agree": 3, "disagree": 0, "too_close_to_tell": 3}, "mean_difference": -0.998, "mean_absolute_difference_as_percent_of_the_mean_size": 43.6, "mean_absolute_difference_in_changes_between_members_as_percent_of_their_mean_size": 19.9}}}]}